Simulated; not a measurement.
{"formula": "WMo2Fe", "space_group": "Cmm2", "property": "Bader charges", "method": {"name": "r²SCAN, with Bader's analysis of the density", "program": "our DFT code", "known_error": "In our tests on over 100 crystals, our DFT code's and VASP's mean charges of an element differed by 0.01 e in the median, and by about 0.3 e at most, in perchlorates, where our DFT code's match a calculation with all the electrons."}, "notes": ["A Bader charge is not an oxidation state: in a salt it's usually smaller, and in an alloy it also counts how the atoms share the space.", "Our own script averages the atoms' charges, and gives any maximum of the density on a bond between two like atoms of a non-metal or metalloid to those atoms.", "Electrons between the atoms, as in an electride, count as an atom's unless the density has a maximum there.", "The values leave out spin–orbit coupling.", "The remaining notes are on the crystal's structure and ground state.", "r²SCAN puts the magnetic metals Cr, Fe and Co too low in energy beside many of their compounds, so one that has been made can seem unstable, most of all where that element is among its competing phases.", "r²SCAN can give a metal moments that are too large, or that the real one lacks, and can choose the wrong order."], "values": {"mean_charges_e": {"W": -0.06, "Mo": 0.05, "Fe": -0.04}, "mean_basin_volumes_Å3": {"W": 16.2, "Mo": 15.3, "Fe": 12.5}}, "structure": {"cell": {"a": 3.148, "b": 4.342, "c": 8.673}, "sites": [["W", "2a", 0, 0, 0], ["Mo", "2a", 0, 0, 0.4805], ["Mo", "2b", 0, 0.5, 0.7398], ["Fe", "2b", 0, 0.5, 0.2403]], "relaxed_in": "r²SCAN", "starting_structure": "a calculated one from the Alexandria database"}, "ground_state": {"method": "r²SCAN", "program": "our DFT code", "energy_above_hull_meV_per_atom": 100, "magnetic_order": "antiferromagnetic"}, "run_times": {"this_property": ["Our DFT code, r²SCAN single point with Bader charges (8 atoms, 972 k-points, spin-polarised): 57 s on 16 vCPUs (Intel Xeon)."]}}